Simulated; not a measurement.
{"formula": "Ba6Os2ON6", "space_group": "R-3", "property": "plasma frequency and Fermi velocity", "method": {"name": "r²SCAN", "program": "The DFT code and BoltzTraP2 26.3.1", "known_error": "In our tests on 28 metals, its plasma frequencies missed the measured ones by 13% in the median and were mostly too high, most of all in the magnets Fe and FeSn, at 1.7 and 2.6 times the measured."}, "notes": ["BoltzTraP2 interpolated the bands from 2434 irreducible k-points. The sums over the Fermi surface are at 300 K, without spin–orbit coupling, averaged over magnetic domains. The plasma frequency is Drude's, unscreened. All electrons are taken to have one mean free path λ, which isn't calculated. Correlations that make electrons heavier are left out.", "These are the figures of the magnetic order that is given, and can change much with that order.", "The remaining notes are on the crystal's structure and ground state.", "The magnetic orders were compared without spin–orbit coupling, which is strong on Os, and can change which is lowest.", "r²SCAN can give a metal moments that are too large, or that the real one lacks, and can choose the wrong order."], "caution": "Some of these results are doubtful; see the notes after them.", "structure": {"cell": {"a": 8.087, "c": 17.32}, "sites": [["Ba", "18f", 0.0146, 0.4317, 0.7482], ["Os", "6c", 0, 0, 0.2492], ["O", "3a", 0, 0, 0], ["N", "18f", 0.0061, 0.2277, 0.2486]], "relaxed_in": "r²SCAN", "starting_structure": "a calculated one from the Materials Project"}, "values": {"plasma_frequency_eV": 0.61, "rms_fermi_velocity_1e5_m_per_s": 1.13, "resistivity_times_mean_free_path_1e-16_ohm_m2": 162, "lowest_plasma_frequency_eV": 0.56, "highest_plasma_frequency_eV": 0.7, "resistivity_times_mean_free_path_along_best_axis_1e-16_ohm_m2": 124, "resistivity_times_mean_free_path_along_worst_axis_1e-16_ohm_m2": 192, "spin_polarisation_of_current_percent": 100}, "ground_state": {"method": "r²SCAN", "program": "dft", "energy_above_hull_meV_per_atom": 0, "magnetic_order": "ferromagnetic", "kind_of_order_is_decided_in_this_method": false}, "notes_on_the_results": {"notes": ["The plasma frequency is 0.56 eV in the ab plane and 0.70 along c, with a root mean square of 0.61.", "The resistivity times λ is 192 × 10⁻¹⁶ Ω m² in the ab plane and 124 along c, with a harmonic mean of 162.", "The mean plasma frequency is 0.61 eV for the majority spin and 0.00 eV for the minority spin, which add in squares. In these sums the two spins have 0.24 and 0.00 states per eV and atom. With one relaxation time, the current's spin polarisation is 100%, in favour of the majority spin.", "In this method it has few carriers, whose number rests on a slight overlap of the bands, so these figures are only rough.", "The remaining notes are on the crystal's structure and ground state.", "The magnetic order is undecided, since the lowest states are too close to rank with confidence.", "A distortion to a lower symmetry strains the crystal by up to 0.6% and shifts atoms by up to 0.04 Å, which is averaged out in the structure that is given."]}, "run_times": {"this_property": ["r²SCAN single point with band energies, 9 runs (15 atoms, 294 k-points, spin-polarised): from 53 s to 2.1 min (both of those: bands at 320 k-points) on 16 vCPUs (AMD EPYC), summing to 15 min.", "BoltzTraP2, band interpolation and Boltzmann transport, 4 runs (15 atoms, 7 bands): from 4 s (128 irreducible k-points) to 26 s (2,434 irreducible k-points) on 4 vCPUs (AMD EPYC), summing to 39 s.", "Together these used 4.1 vCPU-hours."]}}